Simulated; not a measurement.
{"formula": "LiUBrF4", "space_group": "C2/m", "property": "orbital make-up of the electronic states", "method": {"name": "r²SCAN+U (U = 1 eV on uranium), with Löwdin's projections of the states", "program": "dft", "known_error": "We haven't tested it with a U on an f shell, and without a U another choice of orbitals often changes a share by 10 to 60% of itself, and typically moves a centre by 0.1 eV, or by 0.3 for an early metal's d and 0.7 for a metal's p."}, "notes": ["The DFT code projects the states on free atoms' orbitals, made orthogonal by Löwdin's method, and our own script averages over energy, so counts and shares are approximate.", "A shell's centre is the mean energy of the middle 80% of its filled states, over all its element's atoms, and its marks are the means around their 10% and 90% points. Its count includes its share of the bonds, so a formally empty shell has one too.", "What a shell has below the lowest energy that is counted, as in the 2s bands of N, O and F, is left out, so its count can be short.", "Energies are from the valence-band top, and states are counted down to −12 eV. A shell may have gaps between its marks, so its centre is a mean and needn't be a level. Weight in a distant band can pull a mark far out, and the centre too.", "The U lowers the filled states of the shell that it acts on and raises the empty ones, so these figures depend on its size.", "In reality the 5f states of U are much changed by spin–orbit coupling and by correlation, which are left out, so their figures are only a rough guide.", "The shares of the highest filled and the lowest empty state are means over any states that are degenerate with them. Those within 0.3 eV can differ, since a flatter band nearby can outweigh that state.", "The rest of the states lies in shells that aren't named, such as most elements' outer s, or in no orbital, as between the atoms. Most metals' empty p shells aren't projected on, so their neighbours' counts and shares take in part of that weight.", "The d shell of U is wide enough to take in part of the neighbours' states, so its weight in the filled states can be too high.", "These states are calculated without spin–orbit coupling, which would split Br 4p.", "The remaining notes are on the crystal's structure and ground state.", "The ground state's moments on uranium are the spins alone, without the orbital moments that spin–orbit coupling brings. The real moments on uranium, and their order, may be quite different, or they may vanish.", "In our tests on UO₂, CeO₂ and CeF₃, the gap in r²SCAN+U was about 1 to 3 eV too narrow (against the measured gaps in Chen and Kaltsoyannis, J. Phys. Chem. C 126, 11426, 2022; Lukens et al., Chemical Science, 2023; and Itoh et al., Journal of Luminescence, 2009).", "r²SCAN+U can choose the wrong magnetic order, or give one to a crystal that really has none."], "caution": "The crystal's structure or ground state is in some doubt; see the notes after the results.", "structure": {"cell": {"a": 10.553, "b": 7.135, "c": 7.034, "beta": 107.78}, "sites": [["Li", "4i", 0.1316, 0, 0.2767], ["U", "4i", 0.2618, 0, 0.8717], ["Br", "4i", 0.4951, 0, 0.246], ["F", "4i", 0.0524, 0, 0.8165], ["F", "4i", 0.194, 0, 0.549], ["F", "8j", 0.2088, 0.1878, 0.1415]], "relaxed_in": "r²SCAN+U (U = 1 eV on uranium)", "starting_structure": "a calculated one from the Alexandria database"}, "values": {"filled_shells": {"U 6d": {"electrons_per_atom": 1.3, "centre_eV": -4.86, "lower_mark_eV": -6.2, "upper_mark_eV": -1.8}, "U 5f": {"electrons_per_atom": 2.6, "centre_eV": -0.97, "lower_mark_eV": -4.8, "upper_mark_eV": 0.0}, "Br 4p": {"electrons_per_atom": 5.3, "centre_eV": -1.76, "lower_mark_eV": -2.9, "upper_mark_eV": -1.0}, "F 2p": {"electrons_per_atom": 5.5, "centre_eV": -4.68, "lower_mark_eV": -5.9, "upper_mark_eV": -3.7}}, "shares_within_0.3_eV_of_the_valence_band_top_percent": {"U 5f": 87, "Br 4p": 7, "F 2p": 5, "U 6d": 1, "the rest": 1}, "shares_within_0.3_eV_of_the_conduction_band_bottom_percent": {"U 5f": 92, "F 2p": 4, "Br 4p": 2, "U 6d": 1, "the rest": 1}, "shares_of_the_highest_filled_state_percent": {"U 5f": 82, "Br 4p": 9, "F 2p": 6, "U 6d": 2, "the rest": 1}, "shares_of_the_lowest_empty_state_percent": {"U 5f": 92, "F 2p": 4, "Br 4p": 2, "U 6d": 1, "the rest": 1}}, "ground_state": {"method": "r²SCAN+U", "program": "dft", "energy_above_hull_meV_per_atom": 35, "magnetic_order": "antiferromagnetic"}, "notes_on_the_results": {"notes": ["The remaining notes are on the crystal's structure and ground state.", "The electrons with a U may settle in several states, and this is the lowest that a search found in this cell."]}, "run_times": {"this_property": ["r²SCAN+U single point with density of states (14 atoms, 100 k-points, 900-point k-mesh for the density of states, spin-polarised): 4.5 min on 16 vCPUs (Intel Xeon)."]}}